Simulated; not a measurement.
{"formula": "Ti2Cr4Ge3C3", "space_group": "C2/c", "property": "electric field gradients and quadrupole couplings", "method": {"name": "r²SCAN", "program": "dft", "known_error": "In our tests on 74 crystals, none a known magnet or with a U, 83 quadrupole couplings lay typically 10% from the measured ones, but small ones can be far off, and in four salts with nearly degenerate d orbitals Fe's Mössbauer splittings were mostly 1.6 to 3 times too large."}, "notes": ["The gradients are for atoms at rest. Vzz is the tensor's principal value of largest size. A coupling is the size of eQVzz/h, for the isotope's tabulated quadrupole moment Q (Stone, IAEA, INDC(NDS)-0833, 2021). A site's number counts its element's sites in the structure's order.", "The gradients are those of the magnetic state, whose order, uneven filling of the orbitals or slight distortion can give a site a gradient or an asymmetry that the structure's symmetry forbids. Where it makes a site's atoms differ, the largest is given. An NQR line leaves out the hyperfine field of that order, which would split it.", "The remaining notes are on the crystal's structure and ground state.", "r²SCAN puts the magnetic metals Cr, Fe and Co too low in energy beside many of their compounds, so one that has been made can seem unstable, most of all where that element is among its competing phases.", "r²SCAN can give a metal moments that are too large, or that the real one lacks, and can choose the wrong order."], "caution": "Some of these results are doubtful; see the notes after them.", "structure": {"cell": {"a": 9.062, "b": 5.23, "c": 12.547, "beta": 103.98}, "sites": [["Ti", "8f", 0.0503, 0.0828, 0.9026], ["Cr", "8f", 0.1116, 0.4155, 0.0845], ["Cr", "8f", 0.2226, 0.417, 0.4154], ["Ge", "4e", 0, 0.5519, 0.25], ["Ge", "8f", 0.1824, 0.099, 0.2496], ["C", "4c", 0.25, 0.25, 0], ["C", "8f", 0.0839, 0.2517, 0.4999]], "relaxed_in": "r²SCAN", "starting_structure": "a calculated one from the Open Quantum Materials Database"}, "values": {"sites": {"Ti": {"Vzz_1e21_V_per_m2": -1.05, "asymmetry": 0.52, "Vzz_axis": "at 49° to its shortest bond (to C)", "isotope": "49Ti", "quadrupole_coupling_size_MHz": 6.25, "highest_NQR_line_MHz": 1.3}, "Cr1": {"Vzz_1e21_V_per_m2": 1.01, "asymmetry": 0.78, "isotope": "53Cr", "quadrupole_coupling_size_MHz": 3.66, "highest_NQR_line_MHz": 2.01}, "Cr2": {"Vzz_1e21_V_per_m2": 1.05, "asymmetry": 0.88, "isotope": "53Cr", "quadrupole_coupling_size_MHz": 3.82, "highest_NQR_line_MHz": 2.14}, "Ge1": {"Vzz_1e21_V_per_m2": -16.8, "asymmetry": 0.1, "isotope": "73Ge", "quadrupole_coupling_size_MHz": 79.6, "highest_NQR_line_MHz": 13.3}, "Ge2": {"Vzz_1e21_V_per_m2": -16.8, "asymmetry": 0.11, "isotope": "73Ge", "quadrupole_coupling_size_MHz": 79.6, "highest_NQR_line_MHz": 13.3}, "C1": {"Vzz_1e21_V_per_m2": -0.37, "asymmetry": 0.94}, "C2": {"Vzz_1e21_V_per_m2": 0.33, "asymmetry": 0.41}}}, "ground_state": {"method": "r²SCAN", "program": "dft", "energy_above_hull_meV_per_atom": 4, "magnetic_order": "antiferromagnetic"}, "notes_on_the_results": {"notes": ["At Cr1, Cr2, Ge1, Ge2, C1 and C2, a coarser mesh of k-points may change the gradient by up to a quarter, or by 0.04 × 10²¹ V/m² where it is small.", "Where the asymmetry is near 1, Vzz's sign and axis say little."]}, "run_times": {"this_property": ["r²SCAN single point with electric field gradients, 2 runs (24 atoms, spin-polarised): 5.5 min (300 k-points) and 5.5 min (720 k-points) on 16 vCPUs."]}}